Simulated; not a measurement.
{"formula": "Tm4Mn4Sn7", "space_group": "I4/mmm", "property": "Bader charges", "method": {"name": "r²SCAN, with Bader's analysis of the density", "program": "our DFT code", "known_error": "In our tests on ten compounds of lanthanides with 4f in the core, our DFT code's charge on the lanthanide was 0.03 to 0.08 e higher than VASP's, and no other element's differed by more."}, "notes": ["Sites are numbered by element in the order of the structure's list, and are given only where an element's atoms differ by 0.05 e or more.", "A Bader charge is not an oxidation state: in a salt it's usually smaller, and in an alloy it also counts how the atoms share the space.", "Our own script averages the atoms' charges, and gives any maximum of the density on a bond between two like atoms of a non-metal or metalloid to those atoms.", "Electrons between the atoms, as in an electride, count as an atom's unless the density has a maximum there.", "The values leave out spin–orbit coupling.", "The remaining notes are on the crystal's structure and ground state.", "Tm is calculated as trivalent, with its 4f electrons held in the core, so their moment and levels are left out. Its PAW file is pslibrary's, regenerated with an added f projector that was set by agreement with VASP.", "r²SCAN can give a metal moments that are too large, or that the real one lacks, and can choose the wrong order."], "structure": {"cell": {"a": 14.951, "c": 5.943}, "sites": [["Tm", "8h", 0.3612, 0.3612, 0], ["Tm", "8i", 0.1928, 0, 0], ["Mn", "16k", 0.1503, 0.6503, 0.25], ["Sn", "4e", 0, 0, 0.2506], ["Sn", "8h", 0.2013, 0.2013, 0], ["Sn", "8i", 0.4037, 0, 0], ["Sn", "8j", 0.2168, 0.5, 0]], "relaxed_in": "r²SCAN", "starting_structure": "a measured one from the Crystallography Open Database"}, "values": {"mean_charges_e": {"Tm": 1.46, "Mn": 0.35, "Sn": -1.03}, "charges_of_unlike_sites_e": {"Sn1": -1.47, "Sn2": -1.38, "Sn3": -0.4, "Sn4": -1.09}, "mean_basin_volumes_Å3": {"Tm": 17.4, "Mn": 14.9, "Sn": 29.0}}, "ground_state": {"method": "r²SCAN", "program": "our DFT code", "energy_above_hull_meV_per_atom": 0, "magnetic_order_without_4f_moments": "antiferromagnetic"}, "run_times": {"this_property": ["Our DFT code, r²SCAN single point with Bader charges (60 atoms, 80 k-points, spin-polarised): 8.3 min on 16 vCPUs (Intel Xeon)."]}}